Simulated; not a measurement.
{"formula": "Mg5Pd2Zn", "space_group": "Pbam", "property": "relaxed structure and formation energy", "method": {"name": "r²SCAN", "program": "dft", "known_error": "On alloys and other crystals with few anions or none in our tests, it missed measured formation enthalpies by 0.05 eV per atom and volumes by 1.5% on average. Its competing phases and elements may have used any of our builds. Put on one zero, their energies agreed within 0.13 meV per atom in nine of ten, but about one magnetic run in fifty ended in another state."}, "notes": ["A learned potential took the relaxation's first steps, and DFT finished it. No distortion of lower symmetry was looked for, except any that an order of spins or orbitals brings, so the crystal may be unstable against one.", "The hull is built from a list of measured and predicted phases of these elements, in the same method. Most of those were relaxed by a learned potential and then loosely by DFT, which in a few left the potential's cell as it was.", "In our tests the cohesive energies of 22 transition metals missed by 0.4 eV per atom on average, and a compound carries its elements' errors in proportion.", "The states at the Fermi level are averaged over about 0.1 eV.", "A label such as Mg1 counts that element's sites, in the structure's order.", "The formation energy is relative to hcp Mg, fcc Pd (ferromagnetic in r²SCAN, unlike the real metal; the moments lower that metal by about 10 meV per Pd atom) and hcp Zn.", "Our list of phases has no other structure of this formula, so none was compared."], "values": {"formation_energy_eV_per_atom": -0.39, "energy_above_hull_meV_per_atom": 54, "cohesive_energy_eV_per_atom": 2.67, "band_gap_eV": 0.0, "states_at_fermi_level_per_eV_per_atom": 0.3, "unenhanced_sommerfeld_coefficient_mJ_per_K2_per_mol_of_atoms": 0.71, "density_g_per_cm3": 4.79, "volume_Å3_per_atom": 17.32, "magnetic_order": "none", "dimensions_of_bonding": 3, "is_polar": false, "nearest_neighbours_Å": {"Mg–Zn": 2.68, "Mg–Pd": 2.78}, "neighbours": {"Mg1": "4 Pd at 2.82 Å, 2 Zn at 2.84 Å and 6 Mg (2 at 2.99 and 4 at 3.11 Å)", "Mg2": "1 Zn at 2.68 Å, 4 Pd (2 at 2.79 and 2 at 3.06 Å) and 7 Mg at 2.86 to 3.06 Å", "Mg3": "2 Zn at 2.74 Å, 4 Pd at 2.78 to 2.92 Å and 7 Mg at 3.02 to 3.26 Å", "Pd": "10 Mg at 2.78 to 3.06 Å and 2 Zn at 3.24 Å", "Zn": "8 Mg (2 at 2.68, 4 at 2.74 and 2 at 2.84 Å) and 4 Pd at 3.24 Å"}, "shortest_distances_of_other_pairs_Å": {"Pd–Pd": 3.52}, "lowest_mixture_of_other_formulas": [{"formula": "Mg5Pd2", "space_group": "P6_3/mmc", "share_of_atoms": 0.669, "formation_energy_eV_per_atom": -0.468, "structure_is_from": "the Materials Project"}, {"formula": "Mg2PdZn3", "space_group": "R-3m", "share_of_atoms": 0.25, "formation_energy_eV_per_atom": -0.409, "structure_is_from": "Alexandria"}, {"formula": "Mg26Pd7", "space_group": "Fm-3", "share_of_atoms": 0.081, "formation_energy_eV_per_atom": -0.366, "structure_is_by_analogy": true}], "energy_above_that_mixture_meV_per_atom": 54}, "structure": {"cell": {"a": 5.686, "b": 11.095, "c": 4.394}, "sites": [["Mg", "2a", 0, 0, 0], ["Mg", "4g", 0.1032, 0.2639, 0], ["Mg", "4h", 0.1829, 0.6131, 0.5], ["Pd", "4h", 0.1702, 0.8674, 0.5], ["Zn", "2c", 0, 0.5, 0]], "relaxed_in": "r²SCAN", "before_relaxation": {"source": "a calculated one from the Alexandria database", "space_group": "Pbam", "cell": {"a": 5.766, "b": 11.148, "c": 4.416}, "sites": [["Mg", "2a", 0, 0, 0], ["Mg", "4g", 0.1063, 0.2634, 0], ["Mg", "4h", 0.1806, 0.6135, 0.5], ["Pd", "4h", 0.1645, 0.8677, 0.5], ["Zn", "2c", 0, 0.5, 0]]}}, "notes_on_the_results": {"notes": ["No lower state came from starting with parallel spins."]}, "run_times": {"relaxation_and_ground_state": ["The learned potential PET-MAD, first guess at the structure, which DFT may not use (16 atoms): 12 s on 4 vCPUs (AMD EPYC).", "r²SCAN single point, 2 runs (16 atoms): 17 s (126 k-points, light settings) and 29 s (32 k-points, spin-polarised) on 4 vCPUs (Intel Xeon).", "r²SCAN single point, 3 runs (16 atoms): from 13 s (126 k-points, spin-polarised, light settings) to 15 s (336 k-points) on 16 vCPUs (Intel Xeon), summing to 41 s.", "r²SCAN relaxation, 2 runs (16 atoms, 4 steps): 19 s (140 k-points) and 31 s (336 k-points) on 16 vCPUs (Intel Xeon).", "r²SCAN single point with band energies (16 atoms, 168 k-points, bands at 177 k-points): 18 s on 16 vCPUs (Intel Xeon).", "Together these used 33 vCPU-minutes."]}}